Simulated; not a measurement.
{"formula": "SrVO3", "space_group": "I4/mcm", "property": "magnetic ordering temperature, exchange couplings and magnons", "method": {"name": "r²SCAN+U (U = 1 eV on V) fit to collinear orders' energies, with a classical Monte Carlo", "program": "The DFT code and UppASD 6.0.2", "known_error": "On oxides and fluorides with a U it was mostly too low, and came within a quarter of the measured ordering temperature for 7 of 9 in our first test but only 1 of 11 in a second, where it gave 0.1 to 2 times the measured one, and it was far too high for a ferromagnetic iodide."}, "notes": ["The couplings are from the energies of collinear orders, with the relaxed crystal held. 14 runs were made, in cells of up to 40 atoms. The k-meshes have 84 to 192 points.", "The Curie–Weiss temperature is much rougher than an ordering temperature, and can have the wrong sign where couplings compete.", "A coupling's neighbours are the number of such pairs that an atom of its first site has, on average.", "With the same couplings, quantum spins S would have mean-field and Curie–Weiss temperatures (S + 1)/S times as large as these classical ones.", "With a U the couplings and magnons may still be too strong. Classical spins order too low, which can hide that in the temperature.", "The remaining notes are on the crystal's structure and ground state.", "r²SCAN+U can choose the wrong magnetic order, or give one to a crystal that really has none.", "A U can give moments to a compound with one d electron that really has none, as it does the metal SrVO₃, and VO₂, whose ions really pair.", "With a U, an order of the d orbitals can distort a crystal far more than it really does."], "caution": "Some of these results are doubtful; see the notes after them.", "structure": {"cell": {"a": 5.403, "c": 7.871}, "sites": [["Sr", "4a", 0, 0, 0.25], ["V", "4d", 0, 0.5, 0], ["O", "4b", 0, 0.5, 0.25], ["O", "8h", 0.2416, 0.7416, 0]], "relaxed_in": "r²SCAN+U (U = 1 eV on V)", "starting_structure": "a calculated one from the Open Quantum Materials Database"}, "values": {"neel_temperature_K": 123, "mean_field_temperature_K": 171, "curie_weiss_temperature_K": 39, "model_keeps_the_order": true, "magnon_bandwidth_meV": 143, "fastest_magnon_speed_km_per_s": 26, "slowest_magnon_speed_km_per_s": 20, "mean_spins_with_what_they_induce_μB": {"V": 1.0}, "chief_couplings": [{"pair": "V–V", "distance_Å": 3.82, "neighbours": 4, "spins": "parallel", "J_meV": 6.81}, {"pair": "V–V", "distance_Å": 3.94, "neighbours": 2, "spins": "opposed", "J_meV": 7.09}, {"pair": "V–V", "distance_Å": 5.49, "neighbours": 4, "spins": "opposed", "J_meV": -7.8}]}, "measured": ["Measurements find no magnetic order (for the crystal whose published structure has space group Pm-3m; quoted by Varignon et al., Nature Communications, 2019)."], "ground_state": {"method": "r²SCAN+U", "program": "dft", "energy_above_hull_meV_per_atom": 0, "magnetic_order": "antiferromagnetic"}, "notes_on_the_results": {"notes": ["They are fitted to E = −Σ J e·e over pairs of unit vectors, so a positive J favours parallel spins. There are 7 couplings, out to 7.6 Å, which take in those of longer bonds. Of the couplings, 4 are too small to tell from none, and taken as none. The fit misses the energies by 2.6 meV per spin, where those energies span 56 meV per spin. So large a misfit could hide weak couplings that matter, so the results are rough. In this method it is a metal, whose couplings can reach much further than these cells show, so the fit is rougher than an insulator's.", "All of one atom's couplings add up to: V +44.2 meV. In such a sum each counts as positive where it favours this order. In the model, parallel spins lie 17 meV per spin above this order, with the structure held.", "In the model this order is stable against every small turn, so no spiral, canting or other order lies lower.", "Moments this small change their size as they turn, which the model leaves out, so the temperatures may be wrong by a factor of two or more.", "The magnons are from linear spin-wave theory without anisotropy. The higher magnons would be broadened by the electrons' spin flips.", "The remaining notes are on the crystal's structure and ground state.", "The crystal's relaxation began in space group C2/m with 10 atoms in the primitive cell, and ended within 0.03 Å of the higher symmetry of space group I4/mcm."]}, "run_times": {"this_property": ["r²SCAN+U single point, 14 runs (spin-polarised): from 21 s (20 atoms, 192 k-points) to 3.0 min (40 atoms, 84 k-points) on 16 vCPUs (AMD EPYC), summing to 14 min.", "UppASD, classical Heisenberg Monte Carlo temperature scan with the model's ground state and spin waves (4 spins and 20 couplings per cell, supercells of some thousands of spins): 20 s on 16 vCPUs (AMD EPYC).", "Together these used 3.8 vCPU-hours."]}}